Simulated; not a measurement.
{"material": "amorphous As₁₃Sb₁₀Te₇₇", "family": "selector and phase-change alloys", "design": {"base": "Te", "second": "Sb", "second_percent": 10, "third": "As", "third_percent": 13, "fourth": null, "fourth_percent": 0}, "nominal_atomic_percent": {"As": 13.0, "Sb": 10.0, "Te": 77.0}, "method": "One cell of this glass. A learned potential (a NEP) made a melt of about 100 atoms at 1400 K. The DFT code then cooled it on r²SCAN+rVV10's own forces, from 1200 to 300 K at 14 K/ps under 0.3 GPa, at Γ, with large-core PAW datasets, a cutoff of 300 eV, a smearing of 0.15 eV, steps of 12 fs and a loose convergence of the electrons. It then relaxed the atoms and the volume at 0 K, with its usual datasets. One cell's values scatter about the glass's. The load was chosen to bring six trial glasses near their measured densities when a learned potential cooled them. So fast a quench leaves more disorder than a real glass has, and the composition may really crystallise or unmix. The DFT code calculated the cells in r²SCAN+rVV10 at Γ, without spin. A cell counts as relaxed if no force is over 0.15 eV/Å. A learned potential proposes how the ions follow a strain or a field, and directions in which it slides are pinned. That can leave one cell's modulus a fifth too high. The moduli are Voigt's averages, an upper bound. Neighbours are counted within 0.4 Å of the sum of their covalent radii but not across four-membered rings, and their means are over the atoms. The mean bond length averages each kind of bond's median. The formation energy is from the elements' crystals, in the same build and at the same cutoff but on their own k-meshes, with no correction. The electrons' responses are plain r²SCAN's. ε∞ and the Born charges are by perturbation theory, on a shifted 2×2×2 mesh. The spectrum is the DFT code's, of independent electrons on a 2×2×2 mesh, with the empty bands raised by HSE06's shift. Tauc's line is fitted where α is 100,000 to 400,000 per cm. The index is at 1550 nm, from that spectrum alone. The index leaves out the defects' absorption, below the Tauc gap or under 0.25 eV in r²SCAN. From that cut up to the foot of the range of Tauc's fit, or to 0.2 eV above the cut if that is higher, ε₂ is capped by a curve of Tauc's form, (1 − cut/E)², which is scaled to meet the spectrum there, so that ε₂ falls to zero with no step. That shape is a choice. The cut, and the share of ε₂ that the cap keeps, are the whole glass's. A nearly gapless cell's index can be a fifth from the others'. In plain r²SCAN this cell's gap is 0.78 eV at Γ, but 0.61 eV on the spectrum's mesh, so a gap at Γ overstates its band gap.", "check_against_measurements": "None of these values has been checked against measurements.", "atoms_in_the_cell": {"As": 14, "Sb": 10, "Te": 79}, "density_g_per_cm3": 5.532, "youngs_modulus_gpa": null, "mean_coordination": 2.369, "mean_bond_length_angstrom": 2.768, "formation_energy_ev_per_atom": 0.093, "static_dielectric_constant": 27.67, "refractive_index": 4.282, "tauc_gap_ev": 0.754, "bulk_modulus_gpa": null, "shear_modulus_gpa": null, "electronic_dielectric_constant": 15.945, "hse06_gap_between_levels_at_gamma_ev": 1.083, "failures": [], "structure_relaxed_by_dft": {"cubic_cell_side_angstrom": 15.475, "positions_angstrom": {"As": [[7.499, 3.47, 6.526], [7.51, 12.618, 1.033], [12.201, 11.518, 4.118], [14.086, 13.881, 7.099], [2.703, 2.097, 7.238], [12.069, 13.43, 10.53], [7.79, 7.495, 15.007], [5.762, 4.974, 1.489], [9.806, 0.642, 11.796], [12.915, 14.957, 12.322], [6.745, 6.729, 8.168], [12.449, 13.518, 2.62], [5.839, 10.789, 1.322], [7.817, 5.046, 0.106]], "Sb": [[4.067, 8.07, 3.695], [6.423, 6.371, 3.68], [0.09, 0.121, 1.584], [13.769, 6.355, 11.209], [2.238, 7.252, 11.897], [13.356, 7.534, 0.153], [5.616, 15.435, 8.37], [1.129, 7.883, 6.732], [11.935, 9.223, 8.021], [14.273, 3.721, 0.357]], "Te": [[12.578, 15.304, 8.742], [10.768, 1.958, 15.408], [12.225, 7.793, 5.59], [0.111, 2.836, 11.646], [7.854, 10.657, 13.174], [1.417, 12.948, 0.265], [1.491, 8.671, 15.086], [3.57, 5.23, 10.457], [3.653, 11.929, 9.835], [4.084, 3.819, 12.861], [4.835, 9.406, 6.098], [2.25, 6.202, 4.719], [15.181, 15.303, 10.808], [5.236, 4.252, 5.286], [3.289, 1.323, 15.183], [10.722, 10.988, 0.604], [10.594, 11.427, 13.346], [5.962, 11.622, 3.793], [14.815, 13.844, 3.684], [9.683, 2.1, 8.375], [9.438, 13.806, 10.626], [9.542, 11.64, 3.901], [7.479, 7.851, 10.473], [12.044, 4.785, 13.062], [15.376, 12.217, 8.688], [3.281, 1.575, 11.404], [1.482, 13.945, 12.515], [5.362, 7.558, 13.987], [1.472, 11.799, 6.478], [9.955, 4.998, 1.689], [13.504, 10.251, 1.056], [10.898, 3.798, 4.8], [5.683, 14.21, 2.066], [9.164, 9.143, 4.985], [9.925, 4.219, 11.404], [10.727, 7.67, 1.321], [8.838, 15.064, 7.42], [1.038, 1.001, 5.495], [12.149, 2.72, 7.055], [13.514, 12.98, 13.971], [7.47, 8.732, 1.855], [14.274, 6.411, 2.698], [0.72, 3.615, 8.241], [0.834, 9.338, 2.259], [0.342, 5.417, 13.13], [11.207, 6.861, 9.428], [9.165, 9.808, 7.641], [6.009, 12.622, 8.594], [0.593, 8.479, 10.096], [5.027, 15.449, 5.557], [15.021, 3.398, 5.553], [15.319, 11.654, 12.331], [14.207, 6.354, 7.005], [4.32, 7.708, 8.268], [6.028, 1.02, 0.219], [6.608, 4.223, 8.899], [9.416, 1.048, 2.163], [2.725, 15.252, 8.529], [7.496, 1.877, 11.921], [13.806, 2.212, 2.742], [4.066, 12.73, 14.374], [11.845, 12.654, 6.466], [2.437, 11.61, 2.457], [7.653, 5.723, 12.186], [15.358, 1.567, 14.272], [10.535, 8.727, 11.417], [0.964, 4.946, 1.8], [2.5, 1.297, 2.473], [10.238, 14.989, 14.169], [7.755, 15.263, 4.884], [11.15, 15.368, 4.01], [15.202, 9.956, 5.352], [5.552, 15.347, 11.635], [3.247, 6.58, 0.252], [9.218, 5.456, 6.182], [4.135, 10.826, 12.325], [5.852, 2.702, 2.832], [13.13, 8.806, 12.537], [7.074, 13.171, 13.926]]}}, "notes_on_the_results": {"why_null": "Values of youngs_modulus_gpa, bulk_modulus_gpa and shear_modulus_gpa that aren't known to be sound are left out."}, "run_times": ["melt and quench on a learned NEP in LAMMPS, and an anneal on PET-MAD-S 1.6, of which only 4 hot melts are used here, 6 runs (97 to 103 atoms): 1,175 to 2,290 s each on 4 vCPUs (AMD EPYC).", "r²SCAN+rVV10 dynamics in the DFT code, for one of a quench's four stages, 16 runs (97 to 103 atoms): 169 to 363 s each on one H100.", "r²SCAN+rVV10 relaxation, 4 runs (97 to 103 atoms): 213 to 341 s each on 8 vCPUs (Intel Xeon).", "r²SCAN optical spectrum and HSE06 levels in the DFT code, 4 runs (97 to 103 atoms): 224 to 979 s each on 16 vCPUs (Intel Xeon).", "r²SCAN+rVV10 elastic constants in the DFT code, with the ions' moves proposed by the learned potential PET-MAD-S 1.6, 4 runs (97 to 103 atoms): 243 to 1,030 s each on 16 vCPUs (AMD EPYC, Intel Xeon).", "r²SCAN response to a field in the DFT code, 2 runs (97 to 103 atoms): 28 to 47 s each on one H100.", "r²SCAN+rVV10 force constants in the DFT code, along moves proposed by the learned potential PET-MAD-S 1.6, 2 runs (97 to 103 atoms): 139 to 142 s each on 16 vCPUs (AMD EPYC)."]}